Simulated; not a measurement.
{"formula": "KOsOBr4", "space_group": "C2/m", "property": "magnetic ground state among collinear orders", "method": {"name": "r²SCAN+rVV10", "program": "dft", "known_error": "On insulators without a U in our tests, it told rightly whether a magnet has a net moment or is an antiferromagnet in 124 of 135, missed measured ordered moments by 0.4 μB on average, and gave an order to 9 of 22 that really have none. Its competing phases and elements may have used any of our builds. Put on one zero, their energies agreed within 0.13 meV per atom in nine of ten, but about one magnetic run in fifty ended in another state."}, "notes": ["The moments are spins alone, and a site's is that within a sphere whose radius is about 0.4 of its atom's shortest bond. That holds only a third to three quarters of a 4d or 5d ion's spin.", "A label such as Br1 counts that element's sites, in the structure's order.", "Without a U, the gap in r²SCAN+rVV10 of a compound with moments on an open d shell can be several times too narrow."], "caution": "Some of these results are doubtful; see the notes after them.", "values": {"magnetic_order": "antiferromagnetic", "kind_of_order_is_decided_in_this_method": true, "net_moment_μB_per_formula_unit": 0.0, "site_moments_μB": {"Os": [0.91, -0.91], "Br1": [0.03, -0.03], "Br2": [0.05, -0.05]}, "list_of_orders": [{"order": "spins opposed in all of the Os–Os pairs at 3.76 Å, half at 6.77 Å and none at 7.52 Å", "energy_meV_per_magnetic_atom": -56}, {"order": "the ground state's order (spins opposed in all of the Os–Os pairs at 3.76 Å, half at 6.77 Å and all at 7.52 Å)", "energy_meV_per_magnetic_atom": -41}, {"order": "parallel spins (0.4 μB on Os)", "energy_meV_per_magnetic_atom": 0}, {"order": "spins opposed in none of the Os–Os pairs at 3.76 Å, all at 6.77 Å and none at 7.52 Å (0.3 μB on Os)", "energy_meV_per_magnetic_atom": 6.5}]}, "structure": {"cell": {"a": 13.017, "b": 3.758, "c": 7.519, "beta": 107.51}, "sites": [["K", "2a", 0, 0, 0], ["Os", "2d", 0, 0.5, 0.5], ["O", "2c", 0, 0, 0.5], ["Br", "4i", 0.3538, 0, 0.1932], ["Br", "4i", 0.3592, 0, 0.6624]], "relaxed_in": "r²SCAN+rVV10", "starting_structure": "a calculated one, made by putting other elements into a structure from the Materials Project or the Crystallography Open Database and relaxing it with the learned potential PET-OMat"}, "ground_state": {"method": "r²SCAN+rVV10", "program": "dft", "energy_above_hull_meV_per_atom": 4}, "notes_on_the_results": {"notes": ["By their coarse meshes of k-points, the list's energies can be several meV off.", "Spins are opposed in all of the Os–Os pairs at 3.76 Å. The spins form alternating (1 1 −1) layers, 3.3 Å apart. The pairs that O bridges at over 140° are Os–O–Os at 3.76 Å (180°), all opposed.", "This is the lowest state found from 18 collinear starts. The list's distances and energies, per Os, are from rougher runs with fewer k-points, on one structure close to the final one. With the two compared states relaxed and with the full k-points, this state lies 2.7 meV per Os below parallel spins. The order that is lowest in the list ends 4.1 meV per Os above this one. The list leaves out further states, from +6.7 up.", "Its bands and formation energy have no values with spin–orbit coupling, since the run with it ended with other moments than the run without, which may or may not be the coupling's doing.", "The sizes of their spin moments in μB with the coupling, and in brackets without it, are: Os 0.00 (0.91).", "The ground state leaves out spin–orbit coupling, which is strong on Os, and can change or remove the moments, and with them the order and any gap."]}}